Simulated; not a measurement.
{"formula": "RbCuO", "space_group": "I4/mmm", "property": "phonon spectrum", "method": {"name": "harmonic phonons by finite displacements in r²SCAN", "program": "The DFT code for the forces and phonopy 4.13 for the interpolation, with our own scripts for the force constants and sums", "known_error": "In our tests of r²SCAN on insulators without moments, the highest optical frequency at Γ, without any longitudinal shift, was typically 1.3% from the measured one (91 crystals) and the entropy at 298 K 1.2% (62), with nine in ten within about 6 and 4%, but one soft polar mode was 30% too low."}, "notes": ["The force constants are from frozen waves at 4 distinct wavevectors, on a superlattice that is at least 11 Å across.", "The LO–TO splitting is from Born charges and ε∞ found by perturbation theory with r²SCAN.", "The optical frequencies at Γ are without the shift of the longitudinal modes.", "The sums over the modes are given whether or not the crystal survives to each temperature, and leave out anharmonicity and thermal expansion.", "An instability between the calculated wavevectors could be missed, as could a weak one to a uniform strain.", "The Debye temperature is that of a Debye spectrum with the same mean frequency, and can lie far from the usual one, which rests on the sound waves.", "The dispersion's lines are in the reciprocal axes of the conventional cell, and run from Γ up to the wave that doubles the primitive cell. A point with * is interpolated, which is least sure for the lowest branches, and can make a real mode imaginary. At ζ = 0 the longitudinal modes have their shift for that direction.", "Wavevectors q are in the reciprocal axes of the conventional cell. After ≡ comes the shortest equivalent one.", "The remaining notes are on the crystal's structure and ground state.", "r²SCAN puts Cu's and Ag's filled d levels too high, so such a compound's gap is typically 0.8 to 1.5 eV too narrow, and can close."], "values": {"has_imaginary_modes": false, "highest_frequency_cm-1": 635, "optical_frequencies_at_gamma_cm-1": [49, 49, 59, 63, 76, 76, 84, 91, 98, 99, 103, 103, 109, 112, 112, 117, 130, 149, 166, 175, 192, 192, 232, 232, 275, 524, 524, 540, 558, 567, 604, 604, 606], "highest_longitudinal_frequency_at_gamma_cm-1": 635, "frequencies_at_zone_boundary_cm-1": {"q = (1/2, 1/2, 0)": [26, 38, 38, 42, 70, 72, 72, 77, 78, 79, 91, 94, 95, 96, 101, 111, 112, 113, 118, 128, 146, 164, 178, 191, 192, 232, 233, 275, 522, 528, 544, 561, 564, 605, 607, 631], "q = (1/2, 0, 1/2)": [42, 50, 53, 69, 72, 73, 74, 75, 85, 86, 87, 94, 97, 101, 102, 108, 111, 113, 117, 130, 151, 177, 190, 191, 192, 248, 252, 289, 523, 528, 540, 560, 562, 605, 611, 614], "q = (0, 0, 1) ≡ (1, 0, 0)": [50, 50, 50, 50, 50, 59, 71, 73, 73, 82, 90, 90, 91, 99, 99, 113, 113, 116, 120, 126, 154, 163, 178, 190, 190, 233, 233, 275, 528, 528, 537, 559, 561, 612, 612, 632]}, "dispersion_cm-1": {"(ζ, 0, 0)": {"ζ = 0": [0, 0, 0, 49, 49, 59, 63, 76, 79, 84, 91, 98, 99, 103, 109, 112, 112, 117, 125, 130, 149, 166, 175, 192, 195, 232, 232, 275, 524, 524, 540, 558, 567, 604, 606, 635], "ζ = 1/2*": [23, 41, 50, 52, 54, 58, 67, 67, 81, 82, 84, 94, 97, 105, 107, 111, 113, 113, 118, 128, 152, 164, 177, 191, 192, 232, 233, 275, 523, 528, 540, 560, 563, 607, 609, 633], "ζ = 1": [50, 50, 50, 50, 50, 59, 71, 73, 73, 82, 90, 90, 91, 99, 99, 113, 113, 116, 120, 126, 154, 163, 178, 190, 190, 233, 233, 275, 528, 528, 537, 559, 561, 612, 612, 632]}, "(ζ, ζ, 0)": {"ζ = 0": [0, 0, 0, 49, 49, 59, 63, 76, 79, 84, 91, 98, 99, 103, 109, 112, 112, 117, 125, 130, 149, 166, 175, 192, 195, 232, 232, 275, 524, 524, 540, 558, 567, 604, 606, 635], "ζ = 1/4*": [15, 22, 45, 47, 54, 56, 69, 74, 78, 87, 88, 94, 97, 101, 110, 112, 114, 116, 117, 129, 148, 165, 176, 192, 193, 232, 233, 275, 523, 526, 542, 559, 565, 605, 607, 633], "ζ = 1/2": [26, 38, 38, 42, 70, 72, 72, 77, 78, 79, 91, 94, 95, 96, 101, 111, 112, 113, 118, 128, 146, 164, 178, 191, 192, 232, 233, 275, 522, 528, 544, 561, 564, 605, 607, 631]}, "(0, 0, ζ)": {"ζ = 0": [0, 0, 0, 49, 49, 59, 63, 76, 76, 84, 91, 98, 99, 103, 103, 112, 112, 117, 130, 138, 149, 166, 175, 192, 192, 232, 232, 293, 524, 524, 540, 558, 567, 604, 604, 606], "ζ = 1/2*": [34, 34, 70, 70, 72, 74, 76, 81, 81, 82, 88, 90, 93, 101, 101, 110, 110, 116, 121, 129, 148, 176, 191, 191, 194, 248, 248, 292, 526, 526, 540, 559, 564, 606, 606, 615], "ζ = 1": [50, 50, 50, 50, 50, 59, 71, 73, 73, 82, 90, 90, 91, 99, 99, 113, 113, 116, 120, 126, 154, 163, 178, 190, 190, 233, 233, 275, 528, 528, 537, 559, 561, 612, 612, 632]}}, "density_of_states": {"bin_width_cm-1": 40, "percent_of_modes": [3, 21, 28, 6, 11, 2, 4, 2, 0, 0, 0, 0, 0, 10, 4, 8]}, "mean_frequency_cm-1": 219, "mean_frequency_by_element_cm-1": {"Rb": 83, "Cu": 174, "O": 402}, "debye_temperature_of_the_mean_frequency_K": 421, "widest_gap_cm-1": 228, "branch_groups": [{"branches": 20, "range_cm-1": [0, 138], "kinetic_energy_percent": {"Rb": 59, "Cu": 35}}, {"branches": 1, "range_cm-1": [146, 154], "kinetic_energy_percent": {"Cu": 59, "O": 30, "Rb": 11}}, {"branches": 4, "range_cm-1": [163, 195], "kinetic_energy_percent": {"Cu": 68, "O": 30}}, {"branches": 2, "range_cm-1": [232, 252], "kinetic_energy_percent": {"O": 86, "Cu": 13}}, {"branches": 1, "range_cm-1": [275, 294], "kinetic_energy_percent": {"O": 89, "Cu": 11}}, {"branches": 2, "range_cm-1": [522, 529], "kinetic_energy_percent": {"O": 100}}, {"branches": 1, "range_cm-1": [537, 544], "kinetic_energy_percent": {"O": 99}}, {"branches": 2, "range_cm-1": [558, 567], "kinetic_energy_percent": {"O": 84, "Cu": 16}}, {"branches": 3, "range_cm-1": [604, 635], "kinetic_energy_percent": {"O": 70, "Cu": 30}}], "zero_point_energy_meV_per_atom": 40.8, "vibrational_free_energy_meV_per_atom": {"50 K": 40, "100 K": 35, "200 K": 13, "298 K": -18, "600 K": -153, "1000 K": -391}, "vibrational_entropy_J_per_K_mol_atoms": {"50 K": 5.6, "100 K": 14.1, "200 K": 26.2, "298 K": 34.5, "600 K": 50.6, "1000 K": 63.0}, "isochoric_heat_capacity_J_per_K_mol_atoms": {"50 K": 9.3, "100 K": 15.1, "200 K": 19.6, "298 K": 21.8, "600 K": 24.0, "1000 K": 24.6}, "isochoric_specific_heat_at_298_K_J_per_g_K": 0.396, "mean_on_site_force_constant_N_per_m": {"Rb": 38, "Cu": 200, "O": 187}, "rms_displacement_along_one_axis_at_298_K_Å": {"Rb": 0.14, "Cu": 0.125, "O": 0.135}, "rms_displacement_along_one_axis_at_0_K_Å": {"Rb": 0.052, "Cu": 0.05, "O": 0.065}, "rms_displacement_by_axis_at_298_K_Å": {"Rb": {"c": 0.136, "perpendicular to c": 0.142}, "Cu": {"c": 0.135, "perpendicular to c": 0.12}, "O": {"c": 0.155, "perpendicular to c": 0.123}}}, "structure": {"cell": {"a": 9.477, "c": 5.822}, "sites": [["Rb", "8i", 0.3047, 0, 0], ["Cu", "8h", 0.3645, 0.3645, 0], ["O", "8j", 0.2286, 0.5, 0]], "relaxed_in": "r²SCAN", "starting_structure": "a measured one from the Crystallography Open Database"}, "ground_state": {"method": "r²SCAN", "program": "dft", "energy_above_hull_meV_per_atom": 0, "magnetic_order": "none"}, "notes_on_the_results": {"notes": ["The zone's boundary is listed only where a wave doubles the cell. The softest mode there has 59% of its kinetic energy on Rb, 28% on Cu and 13% on O, and moves the atoms mostly along c."]}, "run_times": {"this_property": ["r²SCAN single point, 26 runs: from 12 s (12 atoms, 128 k-points) to 33 s (24 atoms, 64 k-points) on 16 vCPUs (AMD EPYC), summing to 11 min.", "r²SCAN DFPT permittivity and Born charges with their ground state (12 atoms, 81 k-points, further k-points of its own for the field's response): 19 s on 16 vCPUs (AMD EPYC).", "phonopy, phonon spectrum and thermal properties from given force constants (12 atoms): 5 s on 4 vCPUs (Intel Xeon).", "phonopy, phonon density of states from given force constants (12 atoms): 3 s on 4 vCPUs (Intel Xeon).", "phonopy, phonon dispersion from given force constants (12 atoms): 1 s on 4 vCPUs (Intel Xeon).", "Together these used 3.0 vCPU-hours."]}}